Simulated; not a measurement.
{"formula": "VW4O12", "space_group": "Fmmm", "property": "plasma frequency and Fermi velocity", "method": {"name": "r²SCAN+U (U = 1 eV on V and 3 eV on W)", "program": "The DFT code and BoltzTraP2 26.3.1", "known_error": "In our tests on 28 metals, its plasma frequencies missed the measured ones by 13% in the median and were mostly too high, most of all in the magnets Fe and FeSn, at 1.7 and 2.6 times the measured."}, "notes": ["BoltzTraP2 interpolated the bands from 221 irreducible k-points. The sums over the Fermi surface are at 300 K, without spin–orbit coupling. The plasma frequency is Drude's, unscreened. All electrons are taken to have one mean free path λ, which isn't calculated. Correlations that make electrons heavier are left out.", "These figures depend on the U, and this method can leave a real Mott insulator metallic.", "These are the figures of the magnetic order that is given, and can change much with that order.", "The remaining notes are on the crystal's structure and ground state.", "The magnetic orders were compared without spin–orbit coupling, which is strong on W, and can change which is lowest.", "r²SCAN+U can choose the wrong magnetic order, or give one to a crystal that really has none.", "With a U, an order of the d orbitals can distort a crystal far more than it really does."], "caution": "Some of these results are doubtful; see the notes after them.", "values": {"plasma_frequency_eV": 2.35, "rms_fermi_velocity_1e5_m_per_s": 6.14, "resistivity_times_mean_free_path_1e-16_ohm_m2": 54.8, "lowest_plasma_frequency_eV": 0.39, "highest_plasma_frequency_eV": 4.04, "resistivity_times_mean_free_path_along_best_axis_1e-16_ohm_m2": 18.7, "resistivity_times_mean_free_path_along_worst_axis_1e-16_ohm_m2": null}, "structure": {"cell": {"a": 7.252, "b": 10.361, "c": 11.047}, "sites": [["V", "4a", 0, 0, 0], ["W", "8d", 0.25, 0, 0.25], ["W", "8e", 0.25, 0.25, 0], ["O", "8h", 0, 0.3063, 0], ["O", "8i", 0, 0, 0.2993], ["O", "32p", 0.1804, 0.1213, 0.1158]], "relaxed_in": "r²SCAN+U (U = 1 eV on V and 3 eV on W)", "starting_structure": "a calculated one from the Alexandria database"}, "ground_state": {"method": "r²SCAN+U", "program": "dft", "energy_above_hull_meV_per_atom": 98, "magnetic_order": "antiferromagnetic", "kind_of_order_is_decided_in_this_method": false}, "notes_on_the_results": {"notes": ["The plasma frequency is 4.04 eV along a, 0.40 along b and 0.39 along c, with a root mean square of 2.35. On their own k-mesh, these sums have 0.069 states per eV and atom at the Fermi level.", "The resistivity times λ is 18.7 × 10⁻¹⁶ Ω m² along a, 1700 along b and 1800 along c, with a harmonic mean of 54.8. A product of over 999 isn't given as a value, since it is only rough, and the k-mesh's noise can make it far too low.", "Its free electrons move almost only along one direction. Such a metal often opens a gap by a Peierls distortion, which needs a larger cell or less symmetry than the relaxation allows.", "The remaining notes are on the crystal's structure and ground state.", "The crystal's relaxation began in space group I4/mmm with 17 atoms in the primitive cell, and didn't keep that symmetry.", "The magnetic order is undecided, since the lowest states are too close to rank with confidence.", "The crystal comes out as a metal with its U, which suits insulators: a U favours moments, and an order of charges or orbitals that would open a gap can be missed."]}, "run_times": {"this_property": ["r²SCAN+U single point with band energies, 5 runs (34 atoms, 240 k-points, spin-polarised): from 52 s (bands at 40 k-points) to 2.7 min (bands at 320 k-points) on 16 vCPUs (AMD EPYC), summing to 9.6 min.", "BoltzTraP2, band interpolation and Boltzmann transport, 3 runs (34 atoms): from 5 s (8 bands, 40 irreducible k-points) to 6 s (10 bands, 221 irreducible k-points) on 4 vCPUs (AMD EPYC), summing to 16 s.", "Together these used 2.6 vCPU-hours."]}}